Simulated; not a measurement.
{"formula": "Na3InU3Se8", "space_group": "R-3m", "property": "orbital make-up of the electronic states", "method": {"name": "r²SCAN+rVV10, with Löwdin's projections of the states", "program": "our DFT code", "known_error": "In our tests on 61 crystals, our DFT code and VASP agreed within 0.05 eV on a centre and 1 point on a share nine times in ten, but another choice of orbitals often changes a share by 10 to 60% of itself, and typically moves a centre by 0.1 eV, or by 0.3 for an early metal's d and 0.7 for a metal's p."}, "notes": ["Our DFT code projects the states on free atoms' orbitals, made orthogonal by Löwdin's method, and our own script averages over energy, so counts and shares are approximate.", "A shell's centre is the mean energy of the middle 80% of its filled states, over all its element's atoms, and its marks are the means around their 10% and 90% points. Its count includes its share of the bonds, so a formally empty shell has one too.", "Energies are from the Fermi level, and states are counted down to −12 eV, or −17 for In 5s, In 5p, U 6d and Se 4p. A shell may have gaps between its marks, so its centre is a mean and needn't be a level. Weight in a distant band can pull a mark far out, and the centre too.", "In reality the 5f states of U are much changed by spin–orbit coupling and by correlation, which are left out, so their figures are only a rough guide.", "Densities of states are of both spins, and are converged to about 5%, except beside narrow peaks and in dips. Those at the Fermi level are averaged over about 0.1 eV, so beside a steep edge they take in its tail.", "The rest of the states lies in shells that aren't named, such as most elements' outer s, or in no orbital, as between the atoms. Most metals' empty p shells aren't projected on, so their neighbours' counts and shares take in part of that weight.", "The d shell of U is wide enough to take in part of the neighbours' states, so its weight in the filled states and at the Fermi level can be too high.", "These states are calculated without spin–orbit coupling, which would split In 5p and Se 4p.", "The remaining notes are on the crystal's structure and ground state.", "A partly filled 5f shell has several states in r²SCAN, and a calculation can end in one that is up to 0.1 eV per atom above the lowest, with another gap and another ranking of the magnetic orders.", "The ground state's moments on uranium are the spins alone, without the orbital moments that spin–orbit coupling brings. The real moments on uranium, and their order, may be quite different, or they may vanish.", "r²SCAN puts the filled 5f levels of uranium too high and the empty ones too low, which can close a gap, and then makes its magnetic order unreliable.", "r²SCAN+rVV10 can give a metal moments that are too large, or that the real one lacks, and can choose the wrong order."], "caution": "The crystal's structure or ground state is in some doubt; see the notes after the results.", "values": {"filled_shells": {"In 5s": {"electrons_per_atom": 1.0, "centre_eV": -6.41, "lower_mark_eV": -11.1, "upper_mark_eV": -3.1}, "In 5p": {"electrons_per_atom": 1.5, "centre_eV": null, "lower_mark_eV": null, "upper_mark_eV": -3.0}, "U 6d": {"electrons_per_atom": 2.2, "centre_eV": null, "lower_mark_eV": null, "upper_mark_eV": -1.9}, "U 5f": {"electrons_per_atom": 3.0, "centre_eV": -0.84, "lower_mark_eV": -2.7, "upper_mark_eV": -0.3}, "Se 4p": {"electrons_per_atom": 4.6, "centre_eV": -3.21, "lower_mark_eV": -4.6, "upper_mark_eV": -2.1}}, "states_at_the_fermi_level_per_eV_per_atom": 0.26, "mean_states_per_eV_per_atom_in_ranges_from_the_fermi_level": {"−1.5 to 0 eV": 0.36, "−0.3 to 0 eV": 0.3, "0 to 0.3 eV": 0.26, "0 to 1.5 eV": 0.63}, "shares_at_the_fermi_level_percent": {"U 5f": 59, "U 6d": 17, "Se 4p": 14, "In 5s": 7, "the rest": 3}, "states_at_the_fermi_level_per_eV_per_atom_of_its_element": {"In 5s": 0.28, "In 5p": 0.007, "U 6d": 0.22, "U 5f": 0.75, "Se 4p": 0.069}}, "structure": {"cell": {"a": 8.28, "c": 20.634}, "sites": [["Na", "9d", 0.5, 0, 0.5], ["In", "3a", 0, 0, 0], ["U", "9e", 0.5, 0, 0], ["Se", "6c", 0, 0, 0.2539], ["Se", "18h", 0.1701, 0.8299, 0.5895]], "relaxed_in": "r²SCAN+rVV10", "starting_structure": "a calculated one from the Alexandria database"}, "ground_state": {"method": "r²SCAN+rVV10", "program": "our DFT code", "energy_above_hull_meV_per_atom": 37, "magnetic_order": "ferromagnetic", "kind_of_order_is_decided_in_this_method": false}, "notes_on_the_results": {"notes": ["Part of In 5p lies far down, among the s bands, which pull its lower mark down to −13.3 eV, and can pull its centre too, which comes out at −6.11 eV, so neither is given as a value.", "Part of U 6d lies far down, among the s bands, which pull its lower mark down to −13.3 eV, and can pull its centre too, which comes out at −4.73 eV, so neither is given as a value.", "Within 1.5 eV of the Fermi level the density of states, per eV and atom and averaged over about 0.1 eV, is highest (1.42) at +0.95 eV. Unaveraged, it is under 0.002, as in a gap or a very light band, from about −1.67 to −0.82 eV.", "The remaining notes are on the crystal's structure and ground state.", "The magnetic order is undecided, since the lowest states are too close to rank with confidence."]}, "run_times": {"this_property": ["Our DFT code, r²SCAN+rVV10 single point with density of states (15 atoms, 6×6×6 k-mesh, 10×10×10 k-mesh for the density of states, spin-polarised): 4.2 min on 16 vCPUs (Intel Xeon)."]}}